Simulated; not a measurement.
{"title": "H* + H* → H₂(g), at the two atoms of one dimer (Si–H and Si–H) on Si(001)-2×1, with one P atom just under the site", "sort": "recombinative desorption", "process": "epitaxy on Si from the vapour, or its doping, pretreatment or contamination", "equation": "H* + H* → H₂(g)", "surface": "Si(001)-2×1, with one P atom just under the site: rows of dimers, eight to a cell. It is clean but for the reacting site. The site is the two atoms of one dimer (Si and Si), which each bear H. In the equation, * marks a group on the surface.", "series": [{"series": "recombinative desorption, as a guest atom changes (reaction: H* + H* → H₂(g); crystal: Si; face: (001)-2×1; cover of the other sites: none; at the two atoms of one dimer (Si–H and Si–H))", "what_changes": "a guest atom", "here": "with one P atom just under the site"}, {"series": "recombinative desorption, as the reaction changes (crystal: Si; face: (001)-2×1; cover of the other sites: none; site: the two atoms of one dimer; a guest atom: with one P atom just under the site)", "what_changes": "the reaction", "here": "H* + H* → H₂(g), at the two atoms of one dimer (Si–H and Si–H)"}, {"series": "recombinative desorption, as the cover of the other sites changes (reaction: H* + H* → H₂(g); crystal: Si; face: (001)-2×1; a guest atom: with one P atom just under the site; at the two atoms of one dimer (Si–H and Si–H))", "what_changes": "the cover of the other sites", "here": "none"}, {"series": "recombinative desorption, as the site changes (reaction: H* + H* → H₂(g); crystal: Si; face: (001)-2×1; cover of the other sites: none; a guest atom: with one P atom just under the site)", "what_changes": "the site", "here": "at the two atoms of one dimer (Si–H and Si–H)"}], "method": {"slab": "The slab has 7 atomic layers, and was built at the bulk's r²SCAN+rVV10 lattice constants. Its lowest two layers are held, as is the underside's ending of H. The top's reconstruction and cover were chosen, and weren't tested against others. For this record DFT relaxed all but the 64 held atoms of the slab's 146 (Si₁₁₁PH₃₄), in a periodic cell of 15.37 by 15.37 Å at 90° (2.36 nm²) that is 22.5 Å high.", "dft": "Plane-wave PAW DFT in our DFT code, with a cutoff of 510 eV (around which the plane waves fade out), the single k-point (0.25, 0.25), Gaussian smearing of 0.02 eV and a dipole correction. Each gas is one molecule in a box, at the same cutoff. Structures were converged on r²SCAN+rVV10's own forces, to 0.03 eV/Å unless a doubt says otherwise, by our optimiser, in which a learned potential only chooses the next point. Each energy is then a single point with a search for lower electronic states, magnetic ones included. The values in HSE06-D3(BJ), rev-vdW-DF2 and RPBE are such single points on r²SCAN+rVV10's structures, and not those methods' own minima or saddles. RPBE has no dispersion term, so can put a state that dispersion binds, as it does a large adsorbed molecule, far too high.", "search": "Paths were searched with the potential PET-MAD (PET-MAD-S 1.6, learned from r²SCAN without spin), with D3(BJ) added. From 3 choices of reacting atoms it relaxed 96 poses with the bonds half made, tried to climb from 3 of them to saddles, and drove the bonds from 10 other starts, and found 13 paths, repeats included. 2 of the lowest paths were then tried in DFT. The record gives one that runs downhill from the gas if there is one, and otherwise the lowest, preferring those without side reactions. Each saddle has a negative curvature in DFT, and was followed down on both sides. A lower path, or another reaction altogether, may exist.", "zero_point_terms": "They are harmonic, from the vibrations of 8 atoms at and around the reacting bonds, with all the others held. Each is for r²SCAN+rVV10's own states, and needn't suit a method whose value is between others."}, "known_errors": ["This sort of step missed our check against measurements. Against 6 measured barriers to the desorption of H₂ from Si, Ge and diamond, and of HCl and HBr from Ge, with zero-point terms added and the lowest of our mechanisms for each, r²SCAN+rVV10 was off by 0.33 eV on average (15% of their mean size), and too high in 4. On the same structures the error was 0.34 eV (15%) in HSE06-D3(BJ), 0.43 eV (19%) in rev-vdW-DF2, 0.49 eV (21%) in RPBE. Of 8 differences over 0.3 eV between those cases, r²SCAN+rVV10 had the right sign in 8, and was off by 0.63 eV (39%) on average. Most of the references rest on desorption peaks with an assumed prefactor, and are uncertain by about 15%. The largest misses, on diamond, are each for one mechanism. ", "In 94 random steps of this kind, a second search with two to four times the tries found a path more than 0.1 eV lower, or one with no barrier, in 6, where barriers averaged 1.0 eV. Six slower ones hadn't ended, and neither search can find a mechanism that wasn't among its routes.", "On our structures, mostly of non-metals, VASP's single points repeated 133 of r²SCAN+rVV10's barriers to 0.008 eV on average (1% of their mean size), and 159 reaction energies to 0.012 eV (1%). A finer k-mesh moved such values by under 0.01 eV on average (under 1%), and by 0.17 eV at most.", "Energies are electronic ones, extrapolated to no smearing, with no zero-point, thermal or entropy terms and no spin–orbit coupling. They hold for this slab and coverage, and the slab's size wasn't varied for this case."], "reacting_bonds": {"site_and_mechanism": "the two groups join and leave", "bonds_to_form": ["H145–H146"], "bonds_to_break": ["Si11–H145", "Si12–H146"], "pairs_that_the_search_drew_together": ["Si11–H146"]}, "outcome": "One saddle was found on the path.", "values": [{"quantity": "barrier", "definition": "The energy of the saddle less that of the surface before the step.", "eV": {"r²SCAN+rVV10": 2.65, "HSE06-D3(BJ)": 2.61, "rev-vdW-DF2": 2.46, "RPBE": 2.47}, "agreement": "The slab's 3 methods with dispersion span 0.19 eV, or 7% of r²SCAN+rVV10's value.", "zero_point_term_to_add_eV": {"r²SCAN+rVV10": -0.11}}, {"quantity": "reverse barrier", "definition": "The energy of the saddle less that of the path's end.", "eV": {"r²SCAN+rVV10": 0.56, "HSE06-D3(BJ)": 0.57, "rev-vdW-DF2": 0.71, "RPBE": 0.74}, "agreement": "The slab's 3 methods with dispersion span 0.15 eV, or 27% of r²SCAN+rVV10's value.", "zero_point_term_to_add_eV": {"r²SCAN+rVV10": 0.0}}, {"quantity": "reaction energy", "definition": "The energy of the products apart less that of the surface before the step. It's negative where the step releases energy. The surface after is the lowest of 3 relaxed forms.", "eV": {"r²SCAN+rVV10": 2.15, "HSE06-D3(BJ)": 2.15, "rev-vdW-DF2": 1.83, "RPBE": 1.69}, "agreement": "The slab's 3 methods with dispersion agree on the sign, and span 0.32 eV, or 15% of r²SCAN+rVV10's value. RPBE, without dispersion, has the same sign as r²SCAN+rVV10.", "zero_point_term_to_add_eV": {"r²SCAN+rVV10": -0.17}}, {"quantity": "reaction energy before anything leaves", "definition": "The energy of the path's end less that of the surface before the step.", "eV": {"r²SCAN+rVV10": 2.08, "HSE06-D3(BJ)": 2.04, "rev-vdW-DF2": 1.75, "RPBE": 1.73}, "agreement": "The slab's 3 methods with dispersion agree on the sign, and span 0.33 eV, or 16% of r²SCAN+rVV10's value. RPBE, without dispersion, has the same sign as r²SCAN+rVV10.", "zero_point_term_to_add_eV": {"r²SCAN+rVV10": -0.11}}, {"quantity": "desorption energy of what leaves", "definition": "The energy of the products apart less that of the path's end. It includes the surface's relaxation afterwards, and no barrier to it was searched for.", "eV": {"r²SCAN+rVV10": 0.07, "HSE06-D3(BJ)": 0.12, "rev-vdW-DF2": 0.08, "RPBE": -0.04}, "agreement": "The slab's 3 methods with dispersion agree on the sign, and span 0.05 eV. RPBE, without dispersion, has the opposite sign to r²SCAN+rVV10.", "zero_point_term_to_add_eV": {"r²SCAN+rVV10": -0.06}}], "rate_constants": {"about": "log₁₀ of rates in s⁻¹ over one saddle at one site, by harmonic transition-state theory. Each takes its method's energies, and r²SCAN+rVV10's quantum vibrations of the atoms that the zero-point terms cover, with those under 50 cm⁻¹ raised to that. The spread is that of the methods with dispersion. It isn't the whole error, since tunnelling, other paths, anharmonic motion and the other atoms' entropy are left out. None is given where a barrier is too low for the theory, or from a molecule that the method binds by under 3kT. They haven't been checked against measurements, and aren't rates of growth or etching.", "tables": [{"of": "From the surface before the step over the saddle.", "rates": [{"celsius": 400, "log10_per_second": {"r²SCAN+rVV10": -5.8, "HSE06-D3(BJ)": -5.5, "rev-vdW-DF2": -4.4, "RPBE": -4.5}, "spread_in_decades": 1.4}, {"celsius": 600, "log10_per_second": {"r²SCAN+rVV10": -1.3, "HSE06-D3(BJ)": -1.1, "rev-vdW-DF2": -0.3, "RPBE": -0.3}, "spread_in_decades": 1.0}, {"celsius": 800, "log10_per_second": {"r²SCAN+rVV10": 1.4, "HSE06-D3(BJ)": 1.6, "rev-vdW-DF2": 2.3, "RPBE": 2.3}, "spread_in_decades": 0.9}, {"celsius": 1000, "log10_per_second": {"r²SCAN+rVV10": 3.4, "HSE06-D3(BJ)": 3.5, "rev-vdW-DF2": 4.1, "RPBE": 4.1}, "spread_in_decades": 0.7}]}]}, "notes": ["HSE06-D3(BJ)'s values are less sure, since the program warned of the surface before the step, the saddle, the path's end and the surface after the step (dispersion reference change, gap may close)."], "states": {"about": "All of these are r²SCAN+rVV10's, unless a key names another method. An atom's number is its place in the cell, and a bonded neighbour is any atom within about 1.3 times the sum of the covalent radii, which at a saddle can be a mere contact. Energies count from the surface before the step, with any arriving gas far away. An imaginary wavenumber is from DFT's curvature along a direction that the optimiser's model gave, so its size is a lower limit. Stiff vibrations are the harmonic ones above 1300 cm⁻¹, of the atoms around the reacting bonds alone. Bader's charges are left out where their basins were doubtful, and on a slab with covalent bonds between like atoms, where their signs can mislead. Löwdin's are on another scale, and are too positive by the electrons that their orbitals miss, as their mean shows. Atoms' moments are Hirshfeld's. A slab's gap and edges are those of the whole thin slab at its k-points, surface states and underside included, so they aren't the material's own. Those points omit Γ, so they can overstate even the slab's gap, and serve only to compare states. Where a molecule has no bound empty level, its LUMO is a state of its box. The dipole is the whole cell's, and is positive where its positive end is on top.", "in_order": [{"state": "the surface before the step", "is": "a minimum", "energy_eV": 0.0, "lengths_Å": {"H145–H146": 3.48, "Si11–H145": 1.49, "Si12–H146": 1.49, "Si11–H146": 3.24}, "stiff_vibrations_per_cm": [2171, 2176], "bonded_neighbours_Å": {"Si11": "H145 1.49, P23 2.31, Si27 2.36, Si12 2.41", "Si12": "H146 1.49, Si24 2.35, Si28 2.36, Si11 2.41", "H145": "Si11 1.49", "H146": "Si12 1.49"}, "loewdin_charges_e": {"Si11": 0.25, "Si12": 0.16, "H145": -0.03, "H146": -0.03, "mean of all atoms": 0.04}, "moments_muB": {"cell": 1.0, "Si8": 0.54}, "gap_eV": {"r²SCAN+rVV10": 0.35, "HSE06-D3(BJ)": 0.65}, "band_edges_from_the_vacuum_eV": {"r²SCAN+rVV10": {"highest_filled": -5.07, "lowest_empty": -4.72}, "HSE06-D3(BJ)": {"highest_filled": -5.16, "lowest_empty": -4.52}}, "dipole_e_Å": -0.33}, {"state": "the path's start", "is": "a minimum", "energy_eV": 0.0, "lengths_Å": {"H145–H146": 3.49, "Si11–H145": 1.49, "Si12–H146": 1.49, "Si11–H146": 3.25}}, {"state": "the saddle", "is": "a saddle", "energy_eV": 2.65, "lengths_Å": {"H145–H146": 0.97, "Si11–H145": 1.68, "Si12–H146": 2.08, "Si11–H146": 1.75}, "angles_deg": {"Si11–H145–H146": 77, "Si12–H146–H145": 147}, "imaginary_wavenumber_per_cm": 891, "stiff_vibrations_per_cm": [1391, 1849], "bonded_neighbours_Å": {"Si11": "H145 1.68, H146 1.75, P23 2.29, Si27 2.36, Si12 2.40", "Si12": "Si24 2.38, Si28 2.39, Si11 2.40", "H145": "H146 0.97, Si11 1.68", "H146": "H145 0.97, Si11 1.75"}, "loewdin_charges_e": {"Si11": 0.33, "Si12": -0.18, "H145": 0.05, "H146": 0.15, "mean of all atoms": 0.04}, "moments_muB": {"cell": 1.0, "Si8": 0.5}, "gap_eV": {"r²SCAN+rVV10": 0.28, "HSE06-D3(BJ)": 0.54}, "dipole_e_Å": -0.31}, {"state": "the path's end", "is": "a minimum", "energy_eV": 2.08, "lengths_Å": {"H145–H146": 0.75, "Si11–H145": 3.46, "Si12–H146": 4.65, "Si11–H146": 3.38}, "stiff_vibrations_per_cm": [4334], "bonded_neighbours_Å": {"Si11": "P23 2.28, Si27 2.31, Si12 2.33", "Si12": "Si11 2.33, Si24 2.39, Si28 2.40", "H145": "H146 0.75", "H146": "H145 0.75"}, "loewdin_charges_e": {"Si11": 0.26, "Si12": -0.12, "H145": 0.03, "H146": 0.03, "mean of all atoms": 0.04}, "moments_muB": {"cell": 1.0, "Si8": 0.22, "Si11": 0.14, "Si3": 0.11}, "gap_eV": {"r²SCAN+rVV10": 0.24, "HSE06-D3(BJ)": 0.4}, "dipole_e_Å": -0.38}, {"state": "the surface after the step", "is": "a minimum", "bonded_neighbours_Å": {"Si11": "Si12 2.37, Si27 2.41, P23 2.40", "Si12": "Si24 2.31, Si28 2.31, Si11 2.37"}, "loewdin_charges_e": {"Si11": -0.08, "Si12": 0.16, "mean of all atoms": 0.04}, "moments_muB": {"cell": 1.0, "Si12": 0.21, "Si7": 0.15, "Si15": 0.11, "Si4": 0.11}, "gap_eV": {"r²SCAN+rVV10": 0.25, "HSE06-D3(BJ)": 0.4}, "band_edges_from_the_vacuum_eV": {"r²SCAN+rVV10": {"highest_filled": -5.0, "lowest_empty": -4.76}, "HSE06-D3(BJ)": {"highest_filled": -4.96, "lowest_empty": -4.56}}, "dipole_e_Å": -0.38}, {"state": "the leaving gas", "is": "a molecule of H₂", "lengths_Å": {"H145–H146": 0.74}, "stiff_vibrations_per_cm": [4429], "bonded_neighbours_Å": {"H145": "H146 0.74", "H146": "H145 0.74"}, "loewdin_charges_e": {"H145": 0.04, "H146": 0.04, "mean of all atoms": 0.04}, "homo_lumo_gap_eV": {"r²SCAN+rVV10": 10.91, "HSE06-D3(BJ)": 11.49}}]}, "structures": {"about": "Positions in Å of the reacting groups and the atoms that hold them, with the vacuum along +z. The slab is periodic in its plane, so two bonded atoms may be printed a cell apart. The minima and saddles are r²SCAN+rVV10's.", "the path's start": "Si11 8.33 7.64 14.87; Si12 10.74 7.65 14.97; P23 7.84 5.72 13.67; Si24 11.41 5.74 13.77; Si27 7.79 9.66 13.77; Si28 11.41 9.57 13.75; H145 7.73 7.43 16.21; H146 11.21 7.67 16.38", "the saddle": "Si11 8.53 7.67 14.55; Si12 10.86 7.66 15.17; P23 7.85 5.68 13.64; Si24 11.41 5.80 13.79; Si27 7.78 9.76 13.75; Si28 11.41 9.52 13.79; H145 8.09 7.43 16.15; H146 9.06 7.45 16.20", "the path's end": "Si11 8.67 7.72 14.40; Si12 10.85 7.64 15.23; P23 7.85 5.73 13.66; Si24 11.43 5.84 13.78; Si27 7.75 9.75 13.79; Si28 11.40 9.50 13.81; H145 6.20 6.85 16.66; H146 6.66 6.26 16.70"}, "run_times": ["relaxations with the learned potential PET-MAD and D3(BJ) (146 atoms): 41 s on 8 vCPUs (Intel Xeon).", "r²SCAN+rVV10 relaxation in our DFT code, with the learned potential PET-MAD choosing the steps, 7 runs (144 to 146 atoms): 174 to 560 s each on 16 vCPUs (AMD EPYC).", "r²SCAN+rVV10 single point in our DFT code, with a search for lower electronic states, 10 runs (144 to 146 atoms): 100 to 308 s each on 16 vCPUs (AMD EPYC).", "search for the step's paths with the learned potential PET-MAD and D3(BJ) (146 atoms): 830 s on 16 vCPUs (AMD EPYC).", "r²SCAN+rVV10 search for saddles and their ends in our DFT code, with the learned potential PET-MAD choosing the steps (146 atoms): 1,304 s on 16 vCPUs (AMD EPYC).", "r²SCAN+rVV10 relaxation of a molecule in our DFT code, with the learned potential PET-MAD choosing the steps (2 atoms): 16 s on 8 vCPUs (Intel Xeon).", "r²SCAN+rVV10 single point of a molecule in our DFT code, with a search for lower electronic states (2 atoms): 14 s on 8 vCPUs (AMD EPYC).", "rev-vdW-DF2 single point of a molecule in our DFT code, with a search for lower electronic states (2 atoms): 10 s on 8 vCPUs (AMD EPYC).", "RPBE single point of a molecule in our DFT code, with a search for lower electronic states (2 atoms): 6 s on 8 vCPUs (AMD EPYC).", "HSE06-D3(BJ) single point of a molecule in our DFT code, with a search for lower electronic states (2 atoms): 13 s on 8 vCPUs (AMD EPYC).", "rev-vdW-DF2 single point in our DFT code, with a search for lower electronic states (146 atoms): 82 s on 16 vCPUs (AMD EPYC).", "RPBE single point in our DFT code, with a search for lower electronic states (146 atoms): 66 s on 16 vCPUs (AMD EPYC).", "HSE06-D3(BJ) single point in our DFT code, with a search for lower electronic states (146 atoms): 24 s on one H200.", "rev-vdW-DF2 single points on 3 structures in our DFT code, with a search for lower electronic states (146 atoms): 363 s on 16 vCPUs (AMD EPYC).", "RPBE single points on 3 structures in our DFT code, with a search for lower electronic states (146 atoms): 281 s on 16 vCPUs (AMD EPYC).", "HSE06-D3(BJ) single points on 3 structures in our DFT code, with a search for lower electronic states (146 atoms): 53 s on one H200.", "r²SCAN+rVV10 force constants by finite differences in our DFT code, 4 runs (144 to 146 atoms): 831 to 1,401 s each on 16 vCPUs (AMD EPYC).", "r²SCAN+rVV10 force constants by finite differences in our DFT code (2 atoms): 20 s on 8 vCPUs (AMD EPYC)."]}